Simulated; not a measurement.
{"formula": "C10H10F4N3NbO", "space_group": "Cc", "property": "band gap under pressure", "method": {"name": "r²SCAN+rVV10, from cells of slightly less and more volume with the shape and atoms relaxed, at 0 K", "program": "dft", "known_error": "In our tests of r²SCAN on nine mostly stiff crystals without moments, the gap's dE/d ln V was on average 1.0 eV from the measured one and its dE/dP 7 meV per GPa, though a soft crystal's error per GPa can be many times that."}, "notes": ["Its molecules, chains or layers are only weakly bound to one another, so the modulus, and any slope per GPa, is rough.", "The remaining notes are on the crystal's structure and ground state.", "The gap in r²SCAN+rVV10 is typically 20 to 30% too narrow, by our tests."], "caution": "Some of these results are doubtful; see the notes after them.", "structure": {"cell": {"a": 20.163, "b": 3.96, "c": 14.921, "beta": 108.6}, "sites": [["Nb", "4a", -0.0051, 0.1865, -0.0076], ["C", "4a", 0.101, 0.3873, 0.3101], ["C", "4a", 0.1161, 0.4246, 0.7413], ["C", "4a", 0.1554, 0.2746, 0.3884], ["C", "4a", 0.1864, 0.3555, 0.7535], ["C", "4a", 0.2233, 0.3501, 0.3929], ["C", "4a", 0.2664, 0.0663, 0.6836], ["C", "4a", 0.2746, 0.1288, 0.1093], ["C", "4a", 0.3412, 0.2119, 0.1099], ["C", "4a", 0.3895, 0.0806, 0.7556], ["C", "4a", 0.3998, 0.1081, 0.1843], ["O", "4a", 0.4955, 0.137, -0.0073], ["N", "4a", 0.2024, 0.1621, 0.6855], ["N", "4a", 0.2391, 0.4676, 0.8267], ["N", "4a", 0.3243, 0.1627, 0.754], ["H", "4a", 0.0475, 0.323, 0.3032], ["H", "4a", 0.0754, 0.33, 0.6799], ["H", "4a", 0.1442, 0.1249, 0.4425], ["H", "4a", 0.1608, 0.0689, 0.6321], ["H", "4a", 0.2283, 0.2092, 0.0532], ["H", "4a", 0.268, 0.2602, 0.4501], ["H", "4a", 0.3141, 0.308, 0.8067], ["H", "4a", 0.3486, 0.3592, 0.0524], ["H", "4a", 0.4312, 0.1765, 0.8153], ["H", "4a", 0.4519, 0.1768, 0.186], ["F", "4a", 0.0053, 0.1213, 0.8701], ["F", "4a", 0.0969, 0.1355, 0.046], ["F", "4a", 0.3954, 0.374, 0.4367], ["F", "4a", 0.4893, 0.38, 0.6171]], "relaxed_in": "r²SCAN+rVV10", "starting_structure": "a measured one from the Crystallography Open Database"}, "values": {"gap_slope_with_pressure_meV_per_GPa": -174, "gap_slope_with_log_volume_eV": 3.12, "least_direct_gap_slope_with_log_volume_eV": null, "hydrostatic_bulk_modulus_GPa": 17.9}, "ground_state": {"method": "r²SCAN+rVV10", "program": "dft", "energy_above_hull_meV_per_atom": 167, "band_gap_eV": 2.91, "magnetic_order": "none"}, "notes_on_the_results": {"notes": ["With 2% less and more volume (steps of 0.02 in ln V), and the shape and atoms relaxed, the pressure changes by +0.39 and −0.33 GPa, which is a bulk modulus of 17.9 GPa. Each 1% of volume changes a by 0.12%, b by 0.08% and c by 0.83%, and the angles too.", "The r²SCAN+rVV10 gap changes by −70 meV when squeezed and by +55 meV when stretched, so dE/d ln V is 3.12 eV and dE/dP is −173.7 meV per GPa.", "The least direct gap changes by −46 meV when squeezed and by +29 meV when stretched. Those make no single slope. The squeezed side alone gives a dE/d ln V of 2.32 eV and the stretched side 1.47, and neither counts as a result.", "The remaining notes are on the crystal's structure and ground state.", "Its volume ends 6% smaller than in the measured structure from which it began. The calculation leaves out thermal and zero-point expansion."]}, "run_times": {"this_property": ["r²SCAN+rVV10 relaxation in a fixed cell, 9 runs (58 atoms, 80 k-points): from 56 s (1 step) to 4.7 min (8 steps) on 16 vCPUs (Intel Xeon), summing to 25 min.", "r²SCAN+rVV10 single point with band energies, 3 runs (58 atoms, 24 k-points): from 36 s to 74 s (both of those: bands at 27 k-points) on 16 vCPUs (Intel Xeon), summing to 2.6 min.", "Together these used 7.3 vCPU-hours."]}}